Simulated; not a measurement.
{"material": "amorphous Hf₇₁Al₁₉Zr₁₀ oxynitride with 22% N", "family": "amorphous high-κ oxides", "design": {"base": "Hf", "second": "Al", "second_percent": 19, "third": "Zr", "third_percent": 10, "fourth": null, "fourth_percent": 0, "nitrogen": 22}, "nominal_atomic_percent": {"Al": 7.0, "Hf": 26.14, "N": 13.9, "O": 49.28, "Zr": 3.68}, "method": "One cell of this glass, which learned potentials quenched from the melt and DFT then relaxed. One cell's values scatter about the glass's. Springs kept the hot anions from pairing. So fast a quench leaves more disorder than a real glass has, and the composition may really crystallise or unmix. VASP then calculated the cells in r²SCAN+rVV10 at one k-point, without spin. A cell counts as relaxed if no force is over 0.15 eV/Å. A learned potential proposes how the ions follow a strain or a field, and directions in which it slides are pinned. That can leave one cell's modulus a fifth too high. The moduli are Voigt's averages, an upper bound. Neighbours are counted within 1.32 times the cation's usual distance to its three nearest anions, and their means are over the cations. The mean bond length averages each kind of bond's median. The formation energy is from the elements' crystals and molecules, whose runs had their own cutoff and k-meshes, with no correction. The electrons' responses are plain r²SCAN's. The spectrum is of independent electrons on a finer mesh, with the empty bands raised by HSE06's shift. Tauc's line is fitted where α is 30,000 to 200,000 per cm, and no gap is given where it ends well below the cells' lowest transitions. The index is at 633 nm, from ε∞ in a finite field, with that spectrum's dispersion.", "check_against_measurements": {"summary": "Against measurements on dense films and bulk glasses of oxides and oxynitrides, this method's mean error, and its root-mean-square error in a change, were: density 1% low and 5% (45 cases); Young's modulus 18% low and 21% (29 cases); index 1% high and 3% (34 cases); dielectric constant κ 3% low and 37% (76 cases); Tauc gap 13% low and 23% (31 cases, and 1 with no value). Over amorphous materials of all sorts, they were 1% high and 2% for 50 bond lengths, and 1% high and 13% for 53 coordination numbers. No formation energy or thermal conductivity was compared.", "properties": {"density": {"bar": "met", "least_change_taken_as_resolved": "12%"}, "Young's modulus": {"bar": "missed, with an error in a change of 21% (23% among films), against a bar of 11% and 64% for predicting no change", "least_change_taken_as_resolved": "26%"}, "refractive index": {"bar": "missed, with an error in a change of 4.1% among films, against a bar of 3.5% and 19% for predicting no change", "least_change_taken_as_resolved": "7%"}, "dielectric constant κ": {"bar": "missed, with an error in a change of 37% (45% among films), against a bar of 15% and 90% for predicting no change", "least_change_taken_as_resolved": "57%"}, "Tauc gap": {"bar": "missed, with an error in a change of 23%, against a bar of 9% and 39% for predicting no change", "least_change_taken_as_resolved": "26%"}, "mean bond length": {"bar": "missed, with an error in a change of 2.7% among films, against a bar of 2% and 22% for predicting no change", "least_change_taken_as_resolved": "4%"}, "mean coordination number": {"bar": "missed, with an error in a change of 13% (15% among films), against a bar of 10% and 69% for predicting no change", "least_change_taken_as_resolved": "17%"}}}, "atoms_in_the_cell": {"Al": 8, "Hf": 26, "N": 14, "O": 51, "Zr": 4}, "density_g_per_cm3": 8.406, "youngs_modulus_gpa": 159.365, "mean_coordination": 5.974, "mean_bond_length_angstrom": 2.084, "formation_energy_ev_per_atom": -3.166, "static_dielectric_constant": 20.662, "refractive_index": 2.215, "tauc_gap_ev": 3.769, "bulk_modulus_gpa": 116.505, "shear_modulus_gpa": 62.642, "electronic_dielectric_constant": 4.703, "hse06_gap_between_levels_at_gamma_ev": 3.802, "failures": [], "structure_from_the_learned_potential": {"cubic_cell_side_angstrom": 10.727, "positions_angstrom": {"Al": [[0.499, 2.326, 6.787], [8.451, 9.662, 2.722], [5.683, 5.117, 2.06], [2.489, 5.495, 3.439], [0.166, 8.062, 0.174], [0.571, 9.897, 2.864], [3.127, 6.956, 1.254], [1.529, 8.04, 8.577]], "Hf": [[9.803, 1.083, 0.729], [8.859, 7.881, 8.12], [2.327, 2.502, 0.128], [5.204, 8.393, 7.526], [5.164, 6.023, 4.953], [3.31, 5.243, 9.346], [5.273, 9.139, 2.608], [3.973, 1.328, 2.947], [7.235, 5.095, 7.353], [5.972, 6.986, 10.295], [2.444, 9.962, 0.45], [0.193, 4.83, 1.281], [3.119, 8.813, 5.164], [0.032, 4.623, 8.605], [5.583, 0.533, 5.698], [6.856, 3.363, 4.771], [2.161, 5.992, 6.417], [9.025, 1.033, 5.04], [8.224, 1.658, 8.103], [7.594, 4.206, 10.601], [8.525, 6.701, 2.44], [9.949, 4.587, 4.654], [0.286, 10.716, 8.583], [1.076, 2.237, 3.377], [6.951, 1.75, 2.102], [7.549, 8.298, 5.212]], "N": [[7.087, 5.964, 1.03], [7.431, 1.628, 6.164], [4.579, 1.732, 6.987], [5.402, 0.345, 1.647], [5.587, 1.991, 3.949], [10.563, 2.52, 5.03], [6.661, 6.929, 6.518], [10.503, 8.538, 9.137], [3.958, 9.845, 6.68], [8.098, 10.675, 1.265], [6.514, 5.126, 3.714], [9.245, 8.625, 6.298], [1.471, 3.91, 7.02], [9.887, 8.624, 3.146]], "O": [[2.7, 2.053, 4.555], [10.025, 6.805, 0.982], [4.396, 7.132, 8.937], [2.084, 0.336, 2.248], [10.311, 0.686, 2.95], [3.418, 0.81, 10.417], [8.39, 2.48, 0.698], [1.7, 1.165, 7.561], [0.902, 0.974, 10.317], [1.971, 7.763, 10.622], [9.934, 0.651, 6.91], [8.247, 2.381, 3.575], [7.183, 8.347, 9.201], [7.225, 8.295, 2.937], [3.73, 4.948, 7.474], [1.803, 5.972, 1.817], [5.724, 4.304, 6.198], [4.289, 5.924, 0.364], [6.572, 9.608, 6.464], [5.771, 8.559, 0.767], [0.467, 9.583, 1.029], [3.406, 8.637, 1.82], [3.352, 4.852, 4.934], [8.428, 4.256, 5.906], [5.099, 8.033, 4.339], [8.887, 6.627, 4.461], [4.233, 10.331, 4.076], [2.063, 6.98, 4.418], [6.734, 1.009, 9.242], [9.297, 0.471, 9.522], [1.422, 4.388, 10.227], [9.612, 4.593, 10.398], [1.063, 4.319, 3.449], [4.159, 5.978, 2.786], [2.115, 9.702, 9.023], [7.701, 3.467, 8.653], [0.386, 2.74, 1.393], [3.697, 3.359, 9.735], [1.521, 8.113, 6.73], [3.002, 2.835, 1.958], [10.137, 2.775, 8.189], [9.175, 5.909, 8.054], [6.117, 3.49, 1.294], [9.411, 4.85, 2.654], [6.455, 5.368, 9.219], [1.318, 9.545, 4.441], [0.194, 5.912, 5.761], [4.946, 9.757, 9.127], [1.582, 6.236, 8.464], [3.889, 7.213, 6.325], [7.731, 10.377, 4.188]], "Zr": [[3.655, 0.427, 8.245], [10.684, 7.9, 5.001], [6.457, 10.299, 10.507], [3.406, 3.219, 6.306]]}}, "structure_relaxed_by_dft": {"cubic_cell_side_angstrom": 10.719, "positions_angstrom": {"Al": [[0.503, 2.329, 6.793], [8.433, 9.638, 2.706], [5.681, 5.108, 2.061], [2.48, 5.502, 3.435], [0.144, 8.06, 0.176], [0.57, 9.904, 2.861], [3.109, 6.959, 1.244], [1.533, 8.03, 8.578]], "Hf": [[9.812, 1.066, 0.723], [8.838, 7.877, 8.099], [2.321, 2.493, 0.121], [5.21, 8.39, 7.516], [5.158, 6.022, 4.954], [3.305, 5.231, 9.33], [5.265, 9.126, 2.607], [3.966, 1.336, 2.943], [7.205, 5.071, 7.365], [5.95, 6.969, 10.272], [2.431, 9.951, 0.441], [0.187, 4.821, 1.282], [3.116, 8.827, 5.162], [0.022, 4.628, 8.609], [5.588, 0.526, 5.684], [6.869, 3.367, 4.757], [2.169, 5.997, 6.413], [9.036, 1.007, 5.029], [8.229, 1.655, 8.095], [7.579, 4.172, 10.598], [8.49, 6.655, 2.442], [9.939, 4.594, 4.662], [0.289, 10.693, 8.559], [1.071, 2.246, 3.382], [6.969, 1.72, 2.115], [7.54, 8.283, 5.181]], "N": [[7.078, 5.943, 1.013], [7.445, 1.627, 6.149], [4.608, 1.743, 6.984], [5.396, 0.335, 1.646], [5.596, 1.975, 3.95], [10.552, 2.528, 5.04], [6.664, 6.92, 6.517], [10.489, 8.528, 9.121], [3.984, 9.855, 6.665], [8.1, 10.662, 1.258], [6.544, 5.152, 3.707], [9.242, 8.638, 6.286], [1.488, 3.909, 7.046], [9.878, 8.64, 3.172]], "O": [[2.702, 2.057, 4.548], [10.004, 6.804, 1.0], [4.364, 7.137, 8.929], [2.073, 0.339, 2.237], [10.305, 0.699, 2.958], [3.427, 0.805, 10.42], [8.393, 2.465, 0.71], [1.71, 1.167, 7.556], [0.921, 0.955, 10.3], [1.952, 7.763, 10.619], [9.938, 0.66, 6.898], [8.258, 2.387, 3.576], [7.148, 8.311, 9.165], [7.223, 8.266, 2.923], [3.746, 4.972, 7.456], [1.795, 5.97, 1.815], [5.717, 4.307, 6.169], [4.268, 5.92, 0.366], [6.587, 9.597, 6.458], [5.765, 8.536, 0.768], [0.439, 9.586, 1.028], [3.394, 8.628, 1.827], [3.339, 4.861, 4.928], [8.415, 4.26, 5.912], [5.132, 8.045, 4.358], [8.887, 6.625, 4.464], [4.215, 10.319, 4.053], [2.054, 6.988, 4.409], [6.731, 1.022, 9.24], [9.303, 0.458, 9.507], [1.422, 4.39, 10.225], [9.593, 4.594, 10.396], [1.061, 4.324, 3.456], [4.163, 5.973, 2.797], [2.12, 9.689, 9.015], [7.72, 3.464, 8.648], [0.393, 2.731, 1.382], [3.683, 3.336, 9.693], [1.536, 8.119, 6.735], [2.994, 2.845, 1.952], [10.14, 2.772, 8.197], [9.145, 5.907, 8.058], [6.116, 3.468, 1.322], [9.409, 4.831, 2.66], [6.386, 5.314, 9.221], [1.317, 9.555, 4.441], [0.202, 5.905, 5.772], [4.941, 9.749, 9.118], [1.572, 6.227, 8.458], [3.892, 7.215, 6.303], [7.688, 10.375, 4.154]], "Zr": [[3.66, 0.45, 8.238], [10.686, 7.901, 4.996], [6.413, 10.296, 10.5], [3.411, 3.228, 6.32]]}}, "run_times": ["melt and quench on the learned potential PET-MAD-S 1.6 (with VASP's single points, to correct its pressure), 6 runs (95 to 103 atoms): 6,579 to 9,034 s each on 4 vCPUs (AMD EPYC).", "r²SCAN+rVV10 relaxation in VASP, 6 runs (95 to 103 atoms): 317 to 3,274 s each on 16 vCPUs (AMD EPYC).", "r²SCAN response to a field in VASP, 4 runs (95 to 103 atoms): 909 to 2,006 s each on 16 vCPUs (AMD EPYC, Intel Xeon).", "r²SCAN+rVV10 force constants in VASP, 4 runs (95 to 103 atoms): 506 to 704 s each on 16 vCPUs (AMD EPYC, Intel Xeon).", "r²SCAN+rVV10 elastic constants in VASP, 6 runs (95 to 103 atoms): 811 to 3,468 s each on 16 vCPUs (AMD EPYC, Intel Xeon).", "HSE06 levels in VASP, 4 runs (95 to 103 atoms): 202 to 324 s each on 16 vCPUs (AMD EPYC, Intel Xeon).", "r²SCAN optical spectrum in VASP, 4 runs (95 to 103 atoms): 682 to 920 s each on 16 vCPUs (AMD EPYC)."]}